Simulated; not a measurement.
{"formula": "C6H13Cl2NO2PtS", "space_group": "P-1", "property": "orbital make-up of the electronic states", "method": {"name": "r²SCAN+rVV10, with Löwdin's projections of the states", "program": "our DFT code", "known_error": "In our tests on 61 crystals, our DFT code and VASP agreed within 0.05 eV on a centre and 1 point on a share nine times in ten, but another choice of orbitals often changes a share by 10 to 60% of itself, and typically moves a centre by 0.1 eV, or by 0.3 for an early metal's d and 0.7 for a metal's p."}, "notes": ["Our DFT code projects the states on free atoms' orbitals, made orthogonal by Löwdin's method, and our own script averages over energy, so counts and shares are approximate.", "A shell's centre is the mean energy of the middle 80% of its filled states, over all its element's atoms, and its marks are the means around their 10% and 90% points. Its count includes its share of the bonds, so a formally empty shell has one too.", "What a shell has below the lowest energy that is counted, as in the 2s bands of N, O and F, is left out, so its count can be short.", "Energies are from the valence-band top, and states are counted down to −12 eV. A shell may have gaps between its marks, so its centre is a mean and needn't be a level. Weight in a distant band can pull a mark far out, and the centre too.", "The shares of the highest filled and the lowest empty state are means over any states that are degenerate with them. Those within 0.3 eV can differ, since a flatter band nearby can outweigh that state.", "The rest of the states lies in shells that aren't named, such as most elements' outer s, or in no orbital, as between the atoms. Most metals' empty p shells aren't projected on, so their neighbours' counts and shares take in part of that weight.", "These states are calculated without spin–orbit coupling, which would split Pt 5d.", "The remaining notes are on the crystal's structure and ground state.", "In a crystal of molecules, the gap in r²SCAN+rVV10 was typically 35 to 45% narrower than by G₀W₀ in our tests."], "values": {"filled_shells": {"N 2p": {"electrons_per_atom": 3.3, "centre_eV": -6.41, "lower_mark_eV": -9.8, "upper_mark_eV": -2.0}, "H 1s": {"electrons_per_atom": 0.6, "centre_eV": -5.39, "lower_mark_eV": -9.3, "upper_mark_eV": -2.4}, "Pt 5d": {"electrons_per_atom": 8.6, "centre_eV": -1.74, "lower_mark_eV": -5.0, "upper_mark_eV": -0.2}, "C 2p": {"electrons_per_atom": 3.1, "centre_eV": -4.84, "lower_mark_eV": -8.0, "upper_mark_eV": -1.0}, "O 2p": {"electrons_per_atom": 4.6, "centre_eV": -3.49, "lower_mark_eV": -7.9, "upper_mark_eV": -1.0}, "S 3p": {"electrons_per_atom": 2.4, "centre_eV": -6.23, "lower_mark_eV": -8.5, "upper_mark_eV": -2.7}, "Cl 3p": {"electrons_per_atom": 5.5, "centre_eV": -1.52, "lower_mark_eV": -3.5, "upper_mark_eV": -0.2}}, "shares_within_0.3_eV_of_the_valence_band_top_percent": {"Cl 3p": 43, "Pt 5d": 31, "C 2p": 17, "O 2p": 4, "H 1s": 2, "N 2p": 1, "the rest": 2}, "shares_within_0.3_eV_of_the_conduction_band_bottom_percent": {"Pt 5d": 41, "Cl 3p": 21, "N 2p": 8, "S 3p": 8, "C 2p": 3, "O 2p": 3, "H 1s": 2, "the rest": 14}, "shares_of_the_highest_filled_state_percent": {"C 2p": 40, "Cl 3p": 36, "Pt 5d": 19, "H 1s": 4, "the rest": 1}, "shares_of_the_lowest_empty_state_percent": {"Pt 5d": 42, "Cl 3p": 20, "N 2p": 8, "S 3p": 6, "H 1s": 4, "O 2p": 3, "C 2p": 2, "the rest": 15}}, "structure": {"cell": {"a": 7.82, "b": 8.356, "c": 10.13, "alpha": 106.86, "beta": 103.22, "gamma": 109.97}, "sites": [["N", "2i", 0.0882, 0.2435, 0.3705], ["H", "2i", 0.0189, 0.7246, 0.679], ["H", "2i", -0.0218, 0.2389, 0.5372], ["H", "2i", 0.1908, 0.5541, 0.3094], ["H", "2i", 0.2087, 0.2383, 0.575], ["H", "2i", 0.216, 0.5625, 0.7194], ["H", "2i", 0.203, 0.0769, 0.0982], ["H", "2i", 0.3151, 0.2998, 0.094], ["H", "2i", 0.3542, 0.7688, 0.5995], ["H", "2i", 0.4413, 0.611, 0.3943], ["H", "2i", 0.391, 0.7825, 0.0624], ["H", "2i", 0.461, 0.1797, 0.1355], ["H", "2i", 0.4644, 0.139, 0.7455], ["H", "2i", 0.4725, 0.3379, 0.8822], ["Pt", "2i", -0.0001, 0.0355, 0.7456], ["C", "2i", 0.1217, 0.3016, 0.53], ["C", "2i", 0.2146, 0.508, 0.608], ["C", "2i", 0.2898, 0.6186, 0.5443], ["C", "2i", 0.2949, 0.5403, 0.394], ["C", "2i", 0.3195, 0.1663, 0.0738], ["C", "2i", 0.4774, 0.2041, 0.8599], ["O", "2i", 0.2621, 0.3492, 0.351], ["O", "2i", 0.2777, 0.8732, 0.8555], ["S", "2i", 0.2718, 0.0549, 0.8832], ["Cl", "2i", 0.0918, 0.3471, 0.8777], ["Cl", "2i", 0.2902, 0.9899, 0.4049]], "relaxed_in": "r²SCAN+rVV10", "starting_structure": "a measured one from the Crystallography Open Database"}, "ground_state": {"method": "r²SCAN+rVV10", "program": "our DFT code", "energy_above_hull_meV_per_atom": 299, "magnetic_order": "none"}, "notes_on_the_results": {"notes": ["The remaining notes are on the crystal's structure and ground state.", "Its volume ends 7% smaller than in the measured structure from which it began. The calculation leaves out thermal and zero-point expansion."]}, "run_times": {"this_property": ["Our DFT code, r²SCAN+rVV10 single point with density of states (52 atoms, 48 k-points, 384-point k-mesh for the density of states): 1.9 min on 16 vCPUs (AMD EPYC)."]}}